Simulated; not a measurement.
{"formula": "Nb7Mo5", "space_group": "Cmmm", "property": "Bader charges", "method": {"name": "r²SCAN, with Bader's analysis of the density", "program": "our DFT code", "known_error": "In our tests on over 100 crystals, our DFT code's and VASP's mean charges of an element differed by 0.01 e in the median, and by about 0.3 e at most, in perchlorates, where our DFT code's match a calculation with all the electrons."}, "notes": ["Sites are numbered by element in the order of the structure's list, and are given only where an element's atoms differ by 0.05 e or more.", "A Bader charge is not an oxidation state: in a salt it's usually smaller, and in an alloy it also counts how the atoms share the space.", "Our own script averages the atoms' charges, and gives any maximum of the density on a bond between two like atoms of a non-metal or metalloid to those atoms.", "Electrons between the atoms, as in an electride, count as an atom's unless the density has a maximum there."], "structure": {"cell": {"a": 6.481, "b": 19.431, "c": 3.22}, "sites": [["Nb", "2a", 0, 0, 0], ["Nb", "4i", 0, 0.1703, 0], ["Nb", "8q", 0.2425, 0.4161, 0.5], ["Mo", "2b", 0.5, 0, 0], ["Mo", "4f", 0.25, 0.25, 0.5], ["Mo", "4i", 0, 0.3312, 0]], "relaxed_in": "r²SCAN", "starting_structure": "a calculated one from the Alexandria database"}, "values": {"mean_charges_e": {"Nb": 0.28, "Mo": -0.39}, "charges_of_unlike_sites_e": {"Nb1": 0.02, "Nb2": 0.35, "Nb3": 0.31, "Mo1": -0.61, "Mo2": -0.32, "Mo3": -0.36}, "mean_basin_volumes_Å3": {"Nb": 16.3, "Mo": 17.7}}, "ground_state": {"method": "r²SCAN", "program": "our DFT code", "energy_above_hull_meV_per_atom": 39, "magnetic_order": "none"}, "run_times": {"this_property": ["Our DFT code, r²SCAN single point with Bader charges (12 atoms, 432 k-points): 43 s on 4 vCPUs (AMD EPYC)."]}}